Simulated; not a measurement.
{"formula": "CaYb(CN2)I2", "space_group": "Cm", "property": "orbital make-up of the electronic states", "method": {"name": "r²SCAN+rVV10, with Löwdin's projections of the states", "program": "our DFT code", "known_error": "In our tests on 61 crystals, our DFT code and VASP agreed within 0.05 eV on a centre and 1 point on a share nine times in ten, but another choice of orbitals often changes a share by 10 to 60% of itself, and typically moves a centre by 0.1 eV, or by 0.3 for an early metal's d and 0.7 for a metal's p."}, "notes": ["Our DFT code projects the states on free atoms' orbitals, made orthogonal by Löwdin's method, and our own script averages over energy, so counts and shares are approximate.", "A shell's centre is the mean energy of the middle 80% of its filled states, over all its element's atoms, and its marks are the means around their 10% and 90% points. Its count includes its share of the bonds, so a formally empty shell has one too.", "What a shell has below the lowest energy that is counted, as in the 2s bands of N, O and F, is left out, so its count can be short.", "Energies are from the valence-band top, and states are counted down to −12 eV. A shell may have gaps between its marks, so its centre is a mean and needn't be a level. Weight in a distant band can pull a mark far out, and the centre too.", "The shares of the highest filled and the lowest empty state are means over any states that are degenerate with them. Those within 0.3 eV can differ, since a flatter band nearby can outweigh that state.", "The rest of the states lies in shells that aren't named, such as most elements' outer s, or in no orbital, as between the atoms. At the lowest empty state it is so large that the named shells are a poor description. Most metals' empty p shells aren't projected on, so their neighbours' counts and shares take in part of that weight.", "The empty d shell of Ca is projected on for the shares, and not for the counts.", "The d shells of Ca and Yb are wide enough to take in part of the neighbours' states, so their weight in the filled states can be too high.", "These states are calculated without spin–orbit coupling, which would split I 5p and Yb 4f.", "The remaining notes are on the crystal's structure and ground state.", "r²SCAN binds trivalent Yb too weakly, by about 0.6 eV for each Yb atom beyond its usual error, and divalent YbCl₂ by 0.4, in our tests against measurement.", "r²SCAN puts ytterbium's filled 4f states too high, so the real gap may be much wider than r²SCAN's.", "With spin–orbit coupling a gap in r²SCAN+rVV10 is usually too narrow, so it needn't be nearer the real one than the gap without."], "values": {"filled_shells": {"Yb 5d": {"electrons_per_atom": 1.0, "centre_eV": -5.72, "lower_mark_eV": -8.9, "upper_mark_eV": -3.8}, "Yb 4f": {"electrons_per_atom": 13.9, "centre_eV": -0.07, "lower_mark_eV": -0.1, "upper_mark_eV": 0.0}, "C 2p": {"electrons_per_atom": 1.9, "centre_eV": -8.31, "lower_mark_eV": -8.6, "upper_mark_eV": -7.7}, "N 2p": {"electrons_per_atom": 4.0, "centre_eV": -6.62, "lower_mark_eV": -9.1, "upper_mark_eV": -4.2}, "I 5p": {"electrons_per_atom": 5.5, "centre_eV": -4.47, "lower_mark_eV": -5.3, "upper_mark_eV": -3.7}}, "shares_within_0.3_eV_of_the_valence_band_top_percent": {"Yb 4f": 99}, "shares_within_0.3_eV_of_the_conduction_band_bottom_percent": {"Ca 3d": 35, "Yb 5d": 24, "C 2p": 7, "N 2p": 5, "I 5p": 2, "Yb 4f": 1, "the rest": 27}, "shares_of_the_highest_filled_state_percent": {"Yb 4f": 98, "I 5p": 1, "N 2p": 1}, "shares_of_the_lowest_empty_state_percent": {"Ca 3d": 24, "Yb 5d": 7, "C 2p": 6, "N 2p": 4, "Yb 4f": 2, "I 5p": 1, "the rest": 57}}, "structure": {"cell": {"a": 9.236, "b": 4.073, "c": 9.376, "beta": 95.95}, "sites": [["Ca", "2a", 0, 0, 0], ["Yb", "2a", 0.3795, 0, 0.675], ["C", "2a", 0.6893, 0, 0.8358], ["N", "2a", 0.5664, 0, 0.8751], ["N", "2a", 0.8125, 0, 0.7968], ["I", "2a", 0.063, 0, 0.5126], ["I", "2a", 0.3168, 0, 0.1638]], "relaxed_in": "r²SCAN+rVV10", "starting_structure": "a calculated one from the Open Quantum Materials Database"}, "ground_state": {"method": "r²SCAN+rVV10", "program": "our DFT code", "energy_above_hull_meV_per_atom": 23, "magnetic_order": "none"}, "run_times": {"this_property": ["Our DFT code, r²SCAN+rVV10 single point with density of states, 2 runs (7 atoms, 147 k-points, 1,350-point k-mesh for the density of states): 65 to 66 s each on 16 vCPUs (Intel Xeon).", "Of these, the runs added for the analysis of the shells (methods run: r²SCAN+rVV10) used 18 vCPU-minutes.", "Of these, the runs added for the analysis of the band edges (methods run: r²SCAN+rVV10) used 17 vCPU-minutes.", "A calculation may also rest on runs that weren't added for it."]}}